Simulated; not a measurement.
{"pair": "O–Nb", "atomic_numbers": [8, 41], "series": ["Short-range repulsion between O and another atom", "Short-range repulsion between Nb and another atom"], "about": "The energy of two neutral atoms as they're pushed together, over that of the separate atoms in the same method. It sets how an ion scatters and slows in plasma etching, sputtering and implantation. Each value is that of the lowest electronic state found with the nuclei at rest. A real collision can be too fast to stay in that state, and can eject electrons, and in a solid the neighbours change the last few eV.", "method": "All-electron calculations in PySCF, spin-unrestricted, with scalar relativity (spin-free X2C), Gaussian nuclei, density fitting and no spin–orbit coupling. The basis is Dyall's uncontracted all-electron triple-zeta one, to which we added even-tempered diffuse functions, and d and f functions in its gaps. It has no counterpoise correction. Of the functionals, r²SCAN is the main one, and only ωB97M-V has a term for dispersion.", "search": "At each distance r²SCAN searched the spins and the numbers of filled σ, π, δ and φ orbitals, in the like double-zeta basis, with real orbitals and the symmetry C2v. It moved one electron at a time, tried the neighbouring distances' configurations and orbitals, and tried opposite spins on the two atoms. The other methods ranked up to twelve of its configurations within 2 eV of its lowest, in that basis. Its own lowest few and each of theirs were then run in the triple-zeta basis, where each method gives its lowest. They all start from r²SCAN's orbitals, so they can miss a state that it puts higher or lacks, as where Hartree–Fock would part the two spins further, or slide into another of the same symmetry. No solution's stability was tested, so one may be a saddle point, and too high. For each free atom, up to eight within 2 eV were run in every method. A d-block atom was also run from every high-spin filling of its s and d orbitals, and of their hybrids. Under about 100 eV, Hartree–Fock then made a like search of its own for the pair, and gives the lower of its two results. MP2 and CCSD(T) weren't run on that search's states.", "correlated_methods": "CCSD(T) is unrestricted MP2 in the triple-zeta basis, plus the difference between CCSD(T) and MP2 in the double-zeta one, without its highest empty orbitals. For the pair it's the lowest over the configurations that are lowest in r²SCAN, ωB97M-V or MP2. A run with an amplitude over 0.6 has broken down, and isn't counted, for the pair or for an atom. CCSD(T) also needs the same Hartree–Fock determinant in both bases. So under 100 eV it isn't given where a jump in the difference between their MP2 correlation energies suggests otherwise, as at about 0.2% of points. MP2 and CCSD(T) correlate the outer 29 of the 49 electrons, and are given only at distances where a gap still lies between those and the rest. In MP2 tests of four heavy pairs that freeze shallow shells, that raised the repulsion by up to 4% at 20 to 110 eV, and by up to 16% at a few eV.", "formulas": "ZBL, Kr–C and Molière aren't calculations of this pair. They're the general screened Coulomb formulas that simulators of sputtering and implantation use, with the last two on Firsov's screening length, as in SDTrimSP's manual (Mutzke et al., report IPP 2019-02).", "numerical_checks": "A sample of 89 pairs was searched again, about twice as widely. Atoms with open d shells are the hardest to search, and there is one such atom in 39 of those pairs, and two in 14. Of the sample's 1845 distances, the second search was over 0.05 eV lower at 5 (at worst by 0.08 eV, for Mg–La at 2.2 Å, or 4% of its energy of 2.11 eV), and the first at 4 (at worst by 0.12 eV, for Br–Zr at 2 Å, or 7.1% of its energy of -1.67 eV). At 24 test geometries of 12 pairs, a much finer grid, exact integrals on the same density, and dropping fewer nearly dependent functions each moved r²SCAN's repulsion by at most 0.004 eV, and at most 0.7%.", "lab_check": "This sort of pair hasn't been checked against measurements, which we have only for pairs of noble gases. Pairs of noble gases missed our check against 26 curves of 14 pairs, which were fitted to the scattering of fast beams between 1954 and 1974, and mostly come from one review (Leonas, Sov. Phys. Usp. 15, 266 (1973)). At the middles of those curves, from 0.4 to 78 eV, r²SCAN's closest approach is off by a mean 5.4% (the mark was 5%, the signed mean is +3.7% and the worst 13%), CCSD(T)'s by 5.4% and the ZBL formula's by 9.7%. In its changes between pairs, of a mean 0.61 Å, r²SCAN is off by 21% (the mark was a third), with the right sign in 219 of the 222 over 0.1 Å.", "free_atoms_in_r²SCAN": {"O": {"spin": 2, "highest_filled_level_eV": -7.9}, "Nb": {"spin": 5, "highest_filled_level_eV": -3.63}}, "energies_eV": [{"distance_Å": 0.15, "r²SCAN": 10769.5, "LDA": 10758.1, "PBE0": 10766.9, "ωB97M-V": 10769.2, "Hartree–Fock": 10774.1, "ZBL": 10935.1, "Kr–C": 10854.4, "Molière": 10415.4}, {"distance_Å": 0.2, "r²SCAN": 6335.0, "LDA": 6323.1, "PBE0": 6333.6, "ωB97M-V": 6335.6, "Hartree–Fock": 6345.3, "ZBL": 6285.1, "Kr–C": 6273.4, "Molière": 6067.5}, {"distance_Å": 0.25, "r²SCAN": 4001.0, "LDA": 3991.3, "PBE0": 4000.1, "ωB97M-V": 4001.8, "Hartree–Fock": 4010.9, "ZBL": 3923.3, "Kr–C": 3954.8, "Molière": 3889.6}, {"distance_Å": 0.3, "r²SCAN": 2621.8, "LDA": 2613.6, "PBE0": 2620.8, "ωB97M-V": 2622.0, "Hartree–Fock": 2629.2, "MP2": 2623.0, "CCSD(T)": 2624.2, "ZBL": 2588.7, "Kr–C": 2637.2, "Molière": 2660.5}, {"distance_Å": 0.35, "r²SCAN": 1780.9, "LDA": 1773.6, "PBE0": 1780.1, "ωB97M-V": 1781.0, "Hartree–Fock": 1787.2, "MP2": 1781.2, "CCSD(T)": 1782.2, "ZBL": 1779.6, "Kr–C": 1829.5, "Molière": 1905.2}, {"distance_Å": 0.4, "r²SCAN": 1253.0, "LDA": 1246.2, "PBE0": 1252.3, "ωB97M-V": 1253.1, "Hartree–Fock": 1258.8, "MP2": 1253.0, "CCSD(T)": 1254.0, "ZBL": 1263.2, "Kr–C": 1307.6, "Molière": 1410.3}, {"distance_Å": 0.45, "r²SCAN": 909.9, "LDA": 903.5, "PBE0": 909.2, "ωB97M-V": 909.9, "Hartree–Fock": 915.4, "MP2": 909.8, "CCSD(T)": 910.7, "ZBL": 920.1, "Kr–C": 957.0, "Molière": 1069.8}, {"distance_Å": 0.5, "r²SCAN": 676.9, "LDA": 671.0, "PBE0": 676.2, "ωB97M-V": 676.9, "Hartree–Fock": 682.3, "MP2": 676.7, "CCSD(T)": 677.7, "ZBL": 684.7, "Kr–C": 714.1, "Molière": 826.6}, {"distance_Å": 0.6, "r²SCAN": 385.3, "LDA": 380.3, "PBE0": 384.7, "ωB97M-V": 385.2, "Hartree–Fock": 390.0, "MP2": 384.9, "CCSD(T)": 385.6, "ZBL": 398.8, "Kr–C": 416.8, "Molière": 513.0}, {"distance_Å": 0.7, "r²SCAN": 216.0, "LDA": 212.3, "PBE0": 215.6, "ωB97M-V": 216.0, "Hartree–Fock": 220.0, "MP2": 215.4, "CCSD(T)": 216.2, "ZBL": 244.6, "Kr–C": 255.7, "Molière": 329.9}, {"distance_Å": 0.8, "r²SCAN": 119.2, "LDA": 116.1, "PBE0": 118.7, "ωB97M-V": 119.0, "Hartree–Fock": 122.0, "MP2": 118.6, "CCSD(T)": 119.1, "ZBL": 155.9, "Kr–C": 163.0, "Molière": 217.2}, {"distance_Å": 0.9, "r²SCAN": 64.92, "LDA": 62.19, "PBE0": 64.49, "ωB97M-V": 64.65, "Hartree–Fock": 67.62, "MP2": 64.3, "CCSD(T)": 64.83, "ZBL": 102.4, "Kr–C": 107.0, "Molière": 145.5}, {"distance_Å": 1.0, "r²SCAN": 34.32, "LDA": 31.83, "PBE0": 33.96, "ωB97M-V": 34.06, "Hartree–Fock": 37.15, "MP2": 33.75, "CCSD(T)": 34.29, "ZBL": 68.84, "Kr–C": 71.9, "Molière": 98.77}, {"distance_Å": 1.1, "r²SCAN": 16.56, "LDA": 14.21, "PBE0": 16.28, "ωB97M-V": 16.35, "Hartree–Fock": 19.63, "MP2": 16.03, "CCSD(T)": 16.58, "ZBL": 47.21, "Kr–C": 49.21, "Molière": 67.73}, {"distance_Å": 1.2, "r²SCAN": 5.909, "LDA": 3.649, "PBE0": 5.722, "ωB97M-V": 5.752, "Hartree–Fock": 9.261, "MP2": 5.361, "CCSD(T)": 5.954, "ZBL": 32.94, "Kr–C": 34.17, "Molière": 46.84}, {"distance_Å": 1.3, "r²SCAN": -0.568, "LDA": -2.757, "PBE0": -0.662, "ωB97M-V": -0.665, "Hartree–Fock": 3.04, "MP2": -1.177, "CCSD(T)": -0.532, "ZBL": 23.34, "Kr–C": 24.0, "Molière": 32.62}, {"distance_Å": 1.4, "r²SCAN": -4.404, "LDA": -6.52, "PBE0": -4.41, "ωB97M-V": -4.442, "Hartree–Fock": -0.607, "MP2": -5.088, "CCSD(T)": -4.405, "ZBL": 16.77, "Kr–C": 17.02, "Molière": 22.85}], "closest_approach": {"about": "The turning point of a head-on collision with that energy in the centre-of-mass frame, by interpolating each method's energies.", "values": [{"energy_eV": 1, "distance_Å": {"r²SCAN": 1.271, "LDA": 1.235, "PBE0": 1.269, "ωB97M-V": 1.269, "Hartree–Fock": 1.341, "MP2": 1.261, "CCSD(T)": 1.271, "ZBL": 2.433, "Kr–C": 2.289, "Molière": 2.33}, "formulas'_errors_in_%_of_r²SCAN's_distance": {"ZBL": 91.4, "Kr–C": 80.2, "Molière": 83.3}, "of_the_methods_but_Hartree–Fock": {"spread_in_%_of_r²SCAN's_distance": 2.8, "against_ZBL": "all stop the atoms closer together"}}, {"energy_eV": 3, "distance_Å": {"r²SCAN": 1.239, "LDA": 1.208, "PBE0": 1.237, "ωB97M-V": 1.237, "Hartree–Fock": 1.301, "MP2": 1.231, "CCSD(T)": 1.239, "ZBL": 1.99, "Kr–C": 1.934, "Molière": 1.995}, "formulas'_errors_in_%_of_r²SCAN's_distance": {"ZBL": 60.6, "Kr–C": 56.1, "Molière": 61.0}, "of_the_methods_but_Hartree–Fock": {"spread_in_%_of_r²SCAN's_distance": 2.5, "against_ZBL": "all stop the atoms closer together"}}, {"energy_eV": 10, "distance_Å": {"r²SCAN": 1.156, "LDA": 1.134, "PBE0": 1.153, "ωB97M-V": 1.154, "Hartree–Fock": 1.191, "MP2": 1.15, "CCSD(T)": 1.156, "ZBL": 1.564, "Kr–C": 1.559, "Molière": 1.638}, "formulas'_errors_in_%_of_r²SCAN's_distance": {"ZBL": 35.4, "Kr–C": 34.9, "Molière": 41.7}, "of_the_methods_but_Hartree–Fock": {"spread_in_%_of_r²SCAN's_distance": 1.9, "against_ZBL": "all stop the atoms closer together"}}, {"energy_eV": 30, "distance_Å": {"r²SCAN": 1.02, "LDA": 1.008, "PBE0": 1.018, "ωB97M-V": 1.019, "Hartree–Fock": 1.035, "MP2": 1.017, "CCSD(T)": 1.02, "ZBL": 1.227, "Kr–C": 1.237, "Molière": 1.323}, "formulas'_errors_in_%_of_r²SCAN's_distance": {"ZBL": 20.3, "Kr–C": 21.2, "Molière": 29.8}, "of_the_methods_but_Hartree–Fock": {"spread_in_%_of_r²SCAN's_distance": 1.1, "against_ZBL": "all stop the atoms closer together"}}, {"energy_eV": 100, "distance_Å": {"r²SCAN": 0.829, "LDA": 0.824, "PBE0": 0.828, "ωB97M-V": 0.829, "Hartree–Fock": 0.834, "MP2": 0.828, "CCSD(T)": 0.829, "ZBL": 0.906, "Kr–C": 0.917, "Molière": 0.997}, "formulas'_errors_in_%_of_r²SCAN's_distance": {"ZBL": 9.2, "Kr–C": 10.5, "Molière": 20.2}, "of_the_methods_but_Hartree–Fock": {"spread_in_%_of_r²SCAN's_distance": 0.6, "against_ZBL": "all stop the atoms closer together"}}, {"energy_eV": 300, "distance_Å": {"r²SCAN": 0.644, "LDA": 0.641, "PBE0": 0.643, "ωB97M-V": 0.644, "Hartree–Fock": 0.646, "MP2": 0.643, "CCSD(T)": 0.644, "ZBL": 0.657, "Kr–C": 0.666, "Molière": 0.722}, "formulas'_errors_in_%_of_r²SCAN's_distance": {"ZBL": 2.1, "Kr–C": 3.5, "Molière": 12.2}, "of_the_methods_but_Hartree–Fock": {"spread_in_%_of_r²SCAN's_distance": 0.4, "against_ZBL": "all stop the atoms closer together"}}, {"energy_eV": 1000, "distance_Å": {"r²SCAN": 0.4348, "LDA": 0.4338, "PBE0": 0.4347, "ωB97M-V": 0.4348, "Hartree–Fock": 0.4357, "MP2": 0.4348, "CCSD(T)": 0.4349, "ZBL": 0.4365, "Kr–C": 0.4427, "Molière": 0.4628}, "formulas'_errors_in_%_of_r²SCAN's_distance": {"ZBL": 0.4, "Kr–C": 1.8, "Molière": 6.4}, "of_the_methods_but_Hartree–Fock": {"spread_in_%_of_r²SCAN's_distance": 0.3, "against_ZBL": "all stop the atoms closer together"}}, {"energy_eV": 3000, "distance_Å": {"r²SCAN": 0.2836, "LDA": 0.2832, "PBE0": 0.2835, "ωB97M-V": 0.2836, "Hartree–Fock": 0.2839, "ZBL": 0.2816, "Kr–C": 0.2835, "Molière": 0.2834}, "formulas'_errors_in_%_of_r²SCAN's_distance": {"ZBL": -0.7, "Kr–C": 0.0, "Molière": -0.1}, "of_the_methods_but_Hartree–Fock": {"spread_in_%_of_r²SCAN's_distance": 0.1, "against_ZBL": "all stop the atoms farther apart"}}]}, "momentum_transfer_cross_section": {"about": "The classical scattering integral of 1 − cos θ over the impact area, at that energy in the centre-of-mass frame, by our own quadrature. A calculated curve counts only where it's positive, so the pair's attraction is left out. The nuclear stopping is the energy that the moving atom loses to one at rest, integrated over the impact area, and so is that area times half its loss in a head-on collision. It's for the elements' mean masses, and leaves out electronic stopping.", "values": [{"energy_eV": 100, "area_Å²": {"r²SCAN": 2.5, "LDA": 2.47, "PBE0": 2.5, "ωB97M-V": 2.5, "Hartree–Fock": 2.53, "MP2": 2.5, "CCSD(T)": 2.5, "ZBL": 3.13, "Kr–C": 3.2, "Molière": 3.75}, "formulas'_errors_in_%_of_r²SCAN's_area": {"ZBL": 24.8, "Kr–C": 27.9, "Molière": 49.9}, "nuclear_stopping": {"O on Nb": {"energy_in_the_laboratory_eV": 117, "eV_Å²": {"r²SCAN": 73.6, "ZBL": 91.8}}, "Nb on O": {"energy_in_the_laboratory_eV": 681, "eV_Å²": {"r²SCAN": 427.0, "ZBL": 533.0}}}}, {"energy_eV": 300, "area_Å²": {"r²SCAN": 1.58, "LDA": 1.57, "PBE0": 1.58, "ωB97M-V": 1.58, "Hartree–Fock": 1.59, "MP2": 1.58, "CCSD(T)": 1.58, "ZBL": 1.71, "Kr–C": 1.76, "Molière": 2.08}, "formulas'_errors_in_%_of_r²SCAN's_area": {"ZBL": 8.3, "Kr–C": 11.3, "Molière": 32.0}, "nuclear_stopping": {"O on Nb": {"energy_in_the_laboratory_eV": 352, "eV_Å²": {"r²SCAN": 139.0, "ZBL": 151.0}}, "Nb on O": {"energy_in_the_laboratory_eV": 2042, "eV_Å²": {"r²SCAN": 808.0, "ZBL": 875.0}}}}, {"energy_eV": 1000, "area_Å²": {"r²SCAN": 0.792, "LDA": 0.788, "PBE0": 0.792, "ωB97M-V": 0.792, "Hartree–Fock": 0.796, "MP2": 0.792, "CCSD(T)": 0.793, "ZBL": 0.794, "Kr–C": 0.818, "Molière": 0.93}, "formulas'_errors_in_%_of_r²SCAN's_area": {"ZBL": 0.2, "Kr–C": 3.2, "Molière": 17.4}, "nuclear_stopping": {"O on Nb": {"energy_in_the_laboratory_eV": 1172, "eV_Å²": {"r²SCAN": 233.0, "ZBL": 233.0}}, "Nb on O": {"energy_in_the_laboratory_eV": 6807, "eV_Å²": {"r²SCAN": 1350.0, "ZBL": 1350.0}}}}, {"energy_eV": 3000, "area_Å²": {"r²SCAN": 0.355, "LDA": 0.354, "PBE0": 0.355, "ωB97M-V": 0.355, "Hartree–Fock": 0.356, "ZBL": 0.352, "Kr–C": 0.36, "Molière": 0.377}, "formulas'_errors_in_%_of_r²SCAN's_area": {"ZBL": -0.9, "Kr–C": 1.4, "Molière": 6.2}, "nuclear_stopping": {"O on Nb": {"energy_in_the_laboratory_eV": 3517, "eV_Å²": {"r²SCAN": 313.0, "ZBL": 310.0}}, "Nb on O": {"energy_in_the_laboratory_eV": 20421, "eV_Å²": {"r²SCAN": 1820.0, "ZBL": 1800.0}}}}]}, "electronic_states": {"about": "In r²SCAN. The screening is the energy as a share of the bare nuclei's repulsion. The spin is the excess of electrons with one spin over those with the other, or 2S. Where S² is well over S(S + 1), the determinant mixes several spin states, and its spin needn't be the true ground state's. Other methods' spins are given where their lowest configuration's differs. A dipole is positive if the second atom's end is. The next configuration's energy is over the lowest's, and is given only where one that was run lies within 1 eV. It has to differ in its numbers of σ, π, δ or φ electrons, or of doubly filled orbitals.", "values": [{"distance_Å": 0.15, "screening": 0.342, "electrons": "21 σ, 20 π, 8 δ", "spin": 1, "S²": 0.75, "highest_filled_level_eV": -2.95, "dipole_D": -1.16, "next_configuration_eV": 0.64, "starts_tried": 6}, {"distance_Å": 0.2, "screening": 0.268, "electrons": "21 σ, 20 π, 8 δ", "spin": 1, "S²": 0.75, "highest_filled_level_eV": -5.09, "dipole_D": 2.36, "starts_tried": 7}, {"distance_Å": 0.25, "screening": 0.212, "electrons": "21 σ, 20 π, 8 δ", "spin": 1, "S²": 0.75, "highest_filled_level_eV": -4.66, "dipole_D": 0.46, "starts_tried": 8}, {"distance_Å": 0.3, "screening": 0.167, "electrons": "21 σ, 20 π, 8 δ", "spin": 1, "S²": 0.75, "highest_filled_level_eV": -4.2, "dipole_D": 0.7, "next_configuration_eV": 0.48, "starts_tried": 10}, {"distance_Å": 0.35, "screening": 0.132, "electrons": "21 σ, 20 π, 8 δ", "spin": 1, "S²": 0.75, "highest_filled_level_eV": -4.0, "dipole_D": 1.02, "next_configuration_eV": 0.38, "starts_tried": 13}, {"distance_Å": 0.4, "screening": 0.106, "electrons": "21 σ, 20 π, 8 δ", "spin": 1, "S²": 0.75, "highest_filled_level_eV": -3.94, "dipole_D": 1.28, "next_configuration_eV": 0.64, "starts_tried": 14}, {"distance_Å": 0.45, "screening": 0.0867, "electrons": "21 σ, 20 π, 8 δ", "spin": 1, "S²": 0.75, "highest_filled_level_eV": -3.85, "dipole_D": 1.27, "next_configuration_eV": 0.84, "starts_tried": 14}, {"distance_Å": 0.5, "screening": 0.0717, "electrons": "21 σ, 20 π, 8 δ", "spin": 1, "S²": 0.75, "highest_filled_level_eV": -3.67, "dipole_D": 1.01, "next_configuration_eV": 0.82, "starts_tried": 15}, {"distance_Å": 0.6, "screening": 0.0489, "electrons": "22 σ, 20 π, 7 δ", "spin": 1, "S²": 0.77, "highest_filled_level_eV": -3.57, "dipole_D": 1.06, "next_configuration_eV": 0.09, "starts_tried": 18}, {"distance_Å": 0.7, "screening": 0.032, "electrons": "22 σ, 20 π, 7 δ", "spin": 1, "S²": 0.76, "highest_filled_level_eV": -2.26, "dipole_D": -0.03, "spin_in_other_methods": {"Hartree–Fock": 3}, "next_configuration_eV": 0.78, "starts_tried": 17}, {"distance_Å": 0.8, "screening": 0.0202, "electrons": "23 σ, 20 π, 6 δ", "spin": 3, "S²": 3.75, "highest_filled_level_eV": -2.87, "dipole_D": -4.06, "next_configuration_eV": 0.28, "starts_tried": 18}, {"distance_Å": 0.9, "screening": 0.0124, "electrons": "23 σ, 20 π, 6 δ", "spin": 3, "S²": 3.75, "highest_filled_level_eV": -3.06, "dipole_D": -3.6, "next_configuration_eV": 0.89, "starts_tried": 19}, {"distance_Å": 1.0, "screening": 0.00727, "electrons": "23 σ, 20 π, 6 δ", "spin": 3, "S²": 3.75, "highest_filled_level_eV": -3.29, "dipole_D": -2.9, "next_configuration_eV": 0.95, "starts_tried": 19}, {"distance_Å": 1.1, "screening": 0.00386, "electrons": "23 σ, 20 π, 6 δ", "spin": 3, "S²": 3.76, "highest_filled_level_eV": -3.57, "dipole_D": -1.97, "starts_tried": 19}, {"distance_Å": 1.2, "screening": 0.0015, "electrons": "23 σ, 20 π, 6 δ", "spin": 3, "S²": 3.76, "highest_filled_level_eV": -3.58, "dipole_D": -0.92, "starts_tried": 35}, {"distance_Å": 1.3, "screening": -0.000156, "electrons": "23 σ, 20 π, 6 δ", "spin": 3, "S²": 3.76, "highest_filled_level_eV": -3.69, "dipole_D": 0.14, "starts_tried": 35}, {"distance_Å": 1.4, "screening": -0.00131, "electrons": "23 σ, 20 π, 6 δ", "spin": 3, "S²": 3.76, "highest_filled_level_eV": -3.88, "dipole_D": 1.15, "starts_tried": 35}]}, "convergence_with_the_basis": [{"distance_Å": 0.3, "r²SCAN_eV": {"double_zeta": 2632.7, "triple_zeta": 2621.8, "quadruple_zeta": 2620.7}, "triple_over_quadruple_in_%": 0.0}, {"distance_Å": 0.6, "r²SCAN_eV": {"double_zeta": 389.2, "triple_zeta": 385.3, "quadruple_zeta": 384.4}, "triple_over_quadruple_in_%": 0.2}, {"distance_Å": 1.0, "r²SCAN_eV": {"double_zeta": 34.98, "triple_zeta": 34.32, "quadruple_zeta": 34.17}, "triple_over_quadruple_in_%": 0.4}, {"distance_Å": 1.2, "r²SCAN_eV": {"double_zeta": 6.139, "triple_zeta": 5.909, "quadruple_zeta": 5.838}, "triple_over_quadruple_in_%": 1.2}], "against_VASP": {"about": "How close VASP's PAW files can come. These are other runs than those above: r²SCAN without spin and with Fermi smearing of 0.3 eV, for the pair and its atoms, so that both codes treat spin and occupations alike. The values are free energies. VASP had its PBE-made files, a cubic box of 11 Å and the stated cutoff. Its error is against PySCF with all electrons, and includes those of its frozen cores, its overlapping spheres, its cutoff and its box, and that of PySCF's basis. The box's reached 3.5% in tests with Cs, at 3 eV. VASP's error is given as a percentage only where the all-electron repulsion is over 3 eV. A null is a run that didn't converge or finish, as VASP's may not where its spheres overlap far.", "values": [{"distance_Å": 0.7, "all_electrons_eV": 212.3, "VASP_eV": {"O and Nb_pv at 400 eV": 271.4, "O and Nb_sv at 400 eV": 204.9, "O_h_GW and Nb_sv_GW at 900 eV": 219.0}, "error_in_%": {"O and Nb_pv at 400 eV": 27.8, "O and Nb_sv at 400 eV": -3.5, "O_h_GW and Nb_sv_GW at 900 eV": 3.2}}, {"distance_Å": 0.8, "all_electrons_eV": 115.5, "VASP_eV": {"O and Nb_pv at 400 eV": 171.0, "O and Nb_sv at 400 eV": 123.1, "O_h_GW and Nb_sv_GW at 900 eV": 119.1}, "error_in_%": {"O and Nb_pv at 400 eV": 48.1, "O and Nb_sv at 400 eV": 6.6, "O_h_GW and Nb_sv_GW at 900 eV": 3.1}}, {"distance_Å": 0.9, "all_electrons_eV": 61.52, "VASP_eV": {"O and Nb_pv at 400 eV": 104.8, "O and Nb_sv at 400 eV": 70.27, "O_h_GW and Nb_sv_GW at 900 eV": 63.09}, "error_in_%": {"O and Nb_pv at 400 eV": 70.3, "O and Nb_sv at 400 eV": 14.2, "O_h_GW and Nb_sv_GW at 900 eV": 2.6}}, {"distance_Å": 1.0, "all_electrons_eV": 31.11, "VASP_eV": {"O and Nb_pv at 400 eV": 61.04, "O and Nb_sv at 400 eV": 36.41, "O_h_GW and Nb_sv_GW at 900 eV": 31.92}, "error_in_%": {"O and Nb_pv at 400 eV": 96.2, "O and Nb_sv at 400 eV": 17.0, "O_h_GW and Nb_sv_GW at 900 eV": 2.6}}, {"distance_Å": 1.1, "all_electrons_eV": 13.44, "VASP_eV": {"O and Nb_pv at 400 eV": 32.38, "O and Nb_sv at 400 eV": 15.75, "O_h_GW and Nb_sv_GW at 900 eV": 13.83}, "error_in_%": {"O and Nb_pv at 400 eV": 140.9, "O and Nb_sv at 400 eV": 17.2, "O_h_GW and Nb_sv_GW at 900 eV": 2.9}}, {"distance_Å": 1.2, "all_electrons_eV": 2.827, "VASP_eV": {"O and Nb_pv at 400 eV": 13.94, "O and Nb_sv at 400 eV": 3.673, "O_h_GW and Nb_sv_GW at 900 eV": 2.972}}, {"distance_Å": 1.3, "all_electrons_eV": -3.611, "VASP_eV": {"O and Nb_pv at 400 eV": 2.385, "O and Nb_sv at 400 eV": -3.241, "O_h_GW and Nb_sv_GW at 900 eV": -3.569}}, {"distance_Å": 1.4, "all_electrons_eV": -7.393, "VASP_eV": {"O and Nb_pv at 400 eV": -4.461, "O and Nb_sv at 400 eV": -7.183, "O_h_GW and Nb_sv_GW at 900 eV": -7.391}}, {"distance_Å": 1.5, "all_electrons_eV": -9.416, "VASP_eV": {"O and Nb_pv at 400 eV": -8.081, "O and Nb_sv at 400 eV": -9.31, "O_h_GW and Nb_sv_GW at 900 eV": -9.427}}, {"distance_Å": 1.6, "all_electrons_eV": -10.28, "VASP_eV": {"O and Nb_pv at 400 eV": -9.648, "O and Nb_sv at 400 eV": -10.24, "O_h_GW and Nb_sv_GW at 900 eV": -10.28}}, {"distance_Å": 1.8, "all_electrons_eV": -10.03, "VASP_eV": {"O and Nb_pv at 400 eV": -9.819, "O and Nb_sv at 400 eV": -10.03, "O_h_GW and Nb_sv_GW at 900 eV": -10.03}}, {"distance_Å": 2.0, "all_electrons_eV": -8.654, "VASP_eV": {"O and Nb_pv at 400 eV": -8.571, "O and Nb_sv at 400 eV": -8.66, "O_h_GW and Nb_sv_GW at 900 eV": -8.654}}]}, "run_times": ["a free atom's levels in PySCF, in r²SCAN and then Hartree–Fock, to choose its frozen core, 2 runs (1 atoms): 2 to 13 s each on 16 vCPUs (AMD EPYC).", "all-electron runs of a free atom in PySCF: a search of its configurations in r²SCAN, and then LDA, PBE0, ωB97M-V, Hartree–Fock, MP2 and CCSD(T), 2 runs (1 atoms): 7 to 364 s each on 16 vCPUs (AMD EPYC).", "all-electron runs of the pair at each distance in PySCF: a search of its configurations in r²SCAN, and then LDA, PBE0, ωB97M-V, Hartree–Fock, MP2 and CCSD(T) (2 atoms): 1,491 s on 32 vCPUs (AMD EPYC).", "a search of the pair's configurations, in all-electron Hartree–Fock in PySCF (2 atoms): 249 s on 16 vCPUs (AMD EPYC).", "all-electron runs of a free atom in PySCF, from each high-spin filling of its s and d orbitals: r²SCAN, LDA, PBE0, ωB97M-V, Hartree–Fock, MP2 and CCSD(T) (1 atoms): 454 s on 16 vCPUs (Intel Xeon).", "all-electron r²SCAN single points without spin in PySCF, of the pair and its atoms (2 atoms): 47 s on 16 vCPUs (AMD EPYC)."]}